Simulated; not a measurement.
{"formula": "OsP4", "space_group": "P-1", "property": "spin–orbit splittings at the band edges", "method": {"name": "r²SCAN with spin–orbit coupling", "program": "dft", "known_error": "In our tests on 11 semiconductors with no atom heavier than tellurium, r²SCAN's split-off energies were typically 5% under the measured ones (in Carrier and Wei, arXiv:cond-mat/0403409), while its gaps are usually too narrow, and its spin splittings have had only one test against measurement (Sakano et al., arXiv:1205.3005)."}, "notes": ["The bands, and so the gap, were made self-consistent with spin–orbit coupling, with no atom moved.", "The crystal has an inversion, which with time reversal keeps every level twofold, so no band's spins are split.", "Coordinates of k are in the reciprocal axes of the conventional cell.", "The remaining notes are on the crystal's structure and ground state.", "The gap in r²SCAN is typically 20 to 30% too narrow, by our tests."], "values": {"r²SCAN_gap_without_the_coupling_eV": 1.47, "r²SCAN_gap_with_the_coupling_eV": 1.46, "valence_top_at": "near k = (−0.22, 0.37, 0.2)", "conduction_bottom_at": "Γ", "valence_spin_splitting_meV": 0, "valence_spin_splitting_coefficient_α_eV_Å": 0, "conduction_spin_splitting_meV": 0, "conduction_spin_splitting_coefficient_α_eV_Å": 0}, "measured": ["Measured: band gap 0.6 eV (h, triclinic, powder, 450 to 500 K, thermal gap, twice the resistivity activation energy, resistivity vs temperature)."], "structure": {"cell": {"a": 4.735, "b": 7.177, "c": 7.567, "alpha": 111.22, "beta": 90.36, "gamma": 100.45}, "sites": [["Os", "1a", 0, 0, 0], ["Os", "2i", 0.0594, 0.6281, 0.3284], ["P", "2i", 0.1788, 0.1615, 0.7849], ["P", "2i", 0.2057, 0.7037, 0.8767], ["P", "2i", 0.2724, 0.4271, 0.4509], ["P", "2i", 0.3412, 0.9138, 0.5611], ["P", "2i", 0.3915, 0.1701, 0.2311], ["P", "2i", 0.4008, 0.6334, 0.1007]], "relaxed_in": "r²SCAN", "starting_structure": "a calculated one from the Materials Project"}, "ground_state": {"method": "r²SCAN", "program": "dft", "energy_above_hull_meV_per_atom": 0, "magnetic_order": "none"}, "notes_on_the_results": {"notes": ["Without the coupling, neither edge is a threefold level that lies clear of the other bands, so no split-off energy is given."]}, "run_times": {"this_property": ["r²SCAN+SOC single point with band energies (15 atoms, 45 k-points, with a search for the band edges over many further k-points): 18 s on 16 vCPUs (AMD EPYC)."]}}